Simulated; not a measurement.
{"what": "Modifying a surface, as before an etch: O replaced by 2 Cl, on bare Cu₂O(111)", "coverage": "1 exchange in the cell, which is 0.8 per nm², or 1/4 for each (1×1) cell of the unreconstructed face", "series": "The coverage changes, through 1, 3, 6 and 9 in the cell.", "method": "Plane-wave PAW DFT in our DFT code, with a smooth cutoff centred on 570 eV, a Γ-centred 2×2 mesh, a dipole correction, and Gaussian smearing of 0.02 eV, extrapolated to zero. Slabs and gases were relaxed in r²SCAN+rVV10. RPBE, rev-vdW-DF2 and HSE06 are single points on the r²SCAN+rVV10 structures and lattice, and of those only rev-vdW-DF2 has dispersion. The cell keeps the untreated lattice, so a modified layer can be strained. Energies have no zero-point, thermal or spin–orbit terms, and none is a barrier. Each slab's energy had a search for lower electronic states, spin-polarised ones included (a lighter one in HSE06). Each gas is the lowest of a few shapes, in each functional's own lowest spin, which needn't be the measured ground state.", "starting_surface": "Cu₆₄O₃₂, over 124.0 Å². The slab was cut from the bulk crystal, with 4 trilayers, of which the lowest 2 are held. Its back is bare and relaxed. This is the stoichiometric face, whose singly bonded Cu have sunk sideways, 1.6 Å from their sites, and move easily. A face without them may be more stable, and wasn't tried.", "search": "Basin hopping with short anneals, on the learned potentials PET-MAD-XS and PET-MAD-S (1.6), which have no spin, tried 4,361 structures, with the added atoms on the surface, in its bonds and beneath it. The lowest structures with other added elements were also tried here, first on a learned potential. The surface's own atoms could move, but none was added or lost beyond the exchange, which fixes only the net composition. A structure didn't count if a molecule had come off, if two like added atoms had bonded, if one lay among the held atoms, or if it stood over 6 Å above the starting top. DFT calculated 16 of them and relaxed 6, with PET-MAD-S choosing the optimiser's steps. DFT ranked them without spin, apart from the few that had a search for lower states, and then tried 8 of the others again with spin. The lowest in this cell needn't be the real surface's form, nor one that it can reach.", "known_errors": "This surface's values haven't been checked against measurements. On elemental metals, r²SCAN+rVV10 overbound 14 measured adatoms by a mean 12% of their bonds (0.41 eV), and RPBE erred by 5%. Against nine measured enthalpies of reactions among main-group gases, the bare electronic energies were off by a mean 2% (0.16 eV) in r²SCAN+rVV10, 8% in RPBE, 5% in rev-vdW-DF2 and 2% in HSE06. Against four of tungsten's fluorides, which also lack spin–orbit coupling, r²SCAN+rVV10 overbound by a mean 7% (0.9 eV). Removal energies haven't been checked against measurements, and aren't etch rates. They can jump by several eV between coverages, with how well the hole heals. Of about 1,600 whose remaining atoms another calculation also reached, a fifth were over 10% lower with the rest in its lowest known form. RPBE's removal energies can be far below the others'. In one test each on Si, TiN and HfO₂, relaxing the slabs in RPBE at its own volume raised them by 1, 5 and 19% (up to 0.65 eV), which closed under a fifth of that difference. A second search, twice as hard and from another seed, ended over 0.05 eV a cell above or below the first in 3 of 78 plain overlayers, and in 33 of 76 rebuilt layers. Those 33 differed by a median 3% of the mean reaction energy (0.04 eV), and four by over 10%. On the same structures and one k-point, VASP differed from our DFT code by a mean 0.7% in both 173 reaction energies (0.01 eV) and 100 removal energies (0.03 eV). Lower structures can still have been missed. A rebuilt layer's shift of levels depends on the structure that its search ended in, which all the methods share. In 76 such layers a second search moved it by a mean 22% (0.24 eV) in r²SCAN+rVV10, and by up to 2 eV, with a change of sign. It moved 78 plain overlayers' shifts by a mean 4%, and seven of those by 0.05 to 0.5 eV. ", "doubts": ["Some of these results are doubtful; see the notes after them."], "lowest_structure_in_r²SCAN+rVV10": "Back bonds broken in the cell, besides those of the atoms that were exchanged: 12. Added atoms that lie beneath a neighbour: 0. Atoms other than H, N, O, S and halogens that lie over 1.2 Å from the starting places that they best match: 5 Cu (up to 6.0 Å; 1 lifted by over 1.5 Å, and at most 2.1). New bonds among the surface's own atoms: 15 Cu–Cu. These changes count from a shifted, turned or mirrored copy of the starting surface, which is nearer to this structure.", "reaction_energies_eV (negative is downhill)": [{"reaction": "O(surface) + 2 HCl(g) → 2 Cl(surface) + H₂O(g)", "mean_from_the_starting_surface": {"r²SCAN+rVV10": -3.22, "RPBE": -2.87, "rev-vdW-DF2": -3.03, "HSE06": -2.41}, "methods_on_its_sign": "they agree"}, {"reaction": "O(surface) + Cl₂(g) → 2 Cl(surface) + 1/2 O₂(g)", "mean_from_the_starting_surface": {"r²SCAN+rVV10": -2.66, "RPBE": -2.33, "rev-vdW-DF2": -2.32, "HSE06": -1.75}, "methods_on_its_sign": "they agree"}], "taking_off_an_atom": {"about": "The energy to take one atom of the surface into the gas, alone or with ligands from within 5 Å. PET-MAD-S ranked up to 12 unlike atoms that have enough within that reach, mostly with only their own and the nearest others, and DFT relaxed what the easiest of those left behind. That had no further search, so each value is an upper bound on its reaction's energy in this cell. A lone atom was taken from a modified site. Bonds and moves are net changes, since a like atom can drop into the hole. Only these products were tried.", "from_this_surface": [{"leaves_as": "CuCl(g)", "its_unpaired_electrons_in_r²SCAN+rVV10": 0, "energy_eV": {"r²SCAN+rVV10": 3.68, "RPBE": 2.07, "rev-vdW-DF2": 3.06, "HSE06": 2.8}, "methods_on_the_sign": "they agree", "bonds_cut": {"Cu–O": 1, "Cu–Cu": 4, "Cu–Cl": 1}, "its_ligands": "It had 1 of its 1 ligand already.", "atoms_tried": 12, "largest_move_of_the_rest_Å": 0.69, "doubts": ["Some of these results are doubtful; see the notes after them."], "notes_on_the_results": {"doubts": ["It has little or no gap in r²SCAN+rVV10, and the mesh was chosen for a slab with one.", "In r²SCAN+rVV10 the program warned of: unconfirmed state.", "In RPBE the program warned of: unconfirmed state.", "In rev-vdW-DF2 the program warned of: unconfirmed state."]}}]}, "the_modified_layer": {"about": "All in r²SCAN+rVV10, as means over each group. For the surface's own atoms, two numbers are the values before and after the modification. Bonds are judged by distance. A back bond joins two of the starting surface's atoms, other than H and terminal groups, and counts as broken once it's 25% longer or another atom has gone into it. ICOHP (more negative for a stronger covalent bond, and not a bond energy) and the bond order ICOBI come from our DFT code's own, still provisional projection, and compare only between bonds of the same elements. Bader's charges are left out where their basins are in doubt. Löwdin's depend on the projection, and show only trends.", "added_atoms": [{"atoms": "2 Cl, bonded to 2 Cu", "height_over_those_Å": 1.32, "Bader_charge_e": -0.53, "Löwdin_charge_e": -0.44, "Cl–Cu": {"length_Å": 2.19, "range_Å": [2.15, 2.23], "ICOHP_eV": -2.29, "ICOBI": 0.34}}], "lowest_and_highest_added_atom_over_the_starting_top_Å": [1.41, 1.44], "mean_distance_to_the_nearest_like_added_atom_Å": {"Cl": 4.18}, "the_surface's_atoms": [{"atoms": "2 Cu, bonded to 1 Cl of the added atoms", "rise_Å": 0.54, "Bader_charge_e": [0.32, 0.58], "change_of_Löwdin_charge_e": 0.16, "size_of_the_Hirshfeld_moment_μB": [0, 0.08], "back_bonds_an_atom": {"before": 5.0, "kept": 2.5, "broken": 2.5, "new": {"Cu": 1.5}}, "kept_back_bonds": {"to": "Cu, O", "length_Å": [2.282, 2.29], "ICOHP_eV": [-1.41, -1.4], "ICOBI": [0.218, 0.186]}}, {"atoms": "1 lifted Cu, bonded to 2 Cl of the added atoms", "rise_Å": 2.06, "Bader_charge_e": [0.32, 0.51], "change_of_Löwdin_charge_e": 0.15, "size_of_the_Hirshfeld_moment_μB": [0, 0.13], "back_bonds_an_atom": {"before": 5.0, "kept": 0.0, "broken": 5.0, "new": {"Cu": 3.0}}}], "broken_back_bonds_in_the_cell": 12, "the_cell's_net_and_summed_absolute_moments_μB": {"after": [2.0, 2.0]}}, "levels_eV": {"about": "The edges are the highest filled and lowest empty levels on the mesh, from the vacuum over the top face. The whole slab's are often states of its untreated back, so the upper half's take only levels with a third or more of their weight above about the starting slab's middle, and can jump by 1 eV or more as a level crosses that share. They are a thin slab's, which may be surface states, and aren't the bulk's ionisation energy or electron affinity.", "edges": {"r²SCAN+rVV10": {"before": {"whole_slab": [-5.18, -4.31], "upper_half": [-5.18, -4.31]}, "after": "little or no gap, with the Fermi level at -5.32"}, "HSE06": {"before": {"whole_slab": [-5.82, -3.77], "upper_half": [-5.82, -3.77]}, "after": {"whole_slab": [-5.95, -5.32], "upper_half": [-5.95, -5.32]}}}, "rise_of_the_vacuum_level_over_the_held_atoms'_potential": {"r²SCAN+rVV10": 0.27, "RPBE": 0.33, "rev-vdW-DF2": 0.28, "HSE06": 0.31}}, "other_structures": {"others_that_r²SCAN+rVV10_relaxed_to_within_0.01_to_0.2_eV_a_cell": 2, "some_with_other_sites_or_bonds (which needn't be the next lowest)": [{"r²SCAN+rVV10_energy_above_this_one_eV_a_cell": 0.01, "added_atoms": "2 Cl bonded to 2 Cu. Broken bonds of the surface's own: 10. New ones: 20."}, {"r²SCAN+rVV10_energy_above_this_one_eV_a_cell": 0.09, "added_atoms": "2 Cl bonded to 2 Cu. Broken bonds of the surface's own: 8. New ones: 15."}, {"r²SCAN+rVV10_energy_above_this_one_eV_a_cell": 0.34, "added_atoms": "1 Cl bonded to 2 Cu; 1 Cl bonded to 3 Cu. Broken bonds of the surface's own: 8. New ones: 12."}]}, "structure": {"about": "Relaxed in r²SCAN+rVV10, in Cartesian Å, and without its 48 deepest atoms.", "cell": [[11.965, 0.0, 0.0], [-5.982, 10.362, 0.0], [0.0, 0.0, 28.0]], "added": ["Cl 3.48 5.08 12.02", "Cl 7.66 5.12 11.98"], "others": ["Cu 5.57 4.57 11.44", "O 2.58 9.14 10.47", "O -0.35 3.54 10.34", "O -3.20 8.97 10.21", "Cu 3.07 5.41 9.94", "Cu 8.15 5.46 9.91", "Cu 8.45 0.46 9.89", "Cu 10.04 2.87 9.82", "Cu 4.08 8.39 9.81", "Cu 1.28 8.11 9.76", "Cu -0.28 5.24 9.75", "Cu 1.21 2.87 9.75", "Cu 7.23 8.18 9.70", "Cu -1.77 8.03 9.69", "Cu 2.85 0.31 9.63", "Cu 6.78 3.35 9.55", "Cu 4.41 3.30 9.52", "O 2.88 2.15 9.52", "Cu 10.78 0.52 9.51", "O 8.33 2.25 9.50", "O -0.22 7.07 9.50", "O 5.59 7.39 9.48", "Cu 5.61 5.45 9.27", "O 5.75 0.46 8.25", "O 2.68 5.62 8.12", "O 8.67 5.54 8.12", "O -0.16 0.32 7.93", "Cu 2.83 2.11 7.67", "Cu 8.59 2.14 7.67", "Cu -0.20 7.16 7.67", "Cu 5.69 7.41 7.65", "Cu -1.66 9.94 7.55", "Cu 5.69 2.15 7.53", "Cu 1.20 9.96 7.50", "Cu 2.66 7.37 7.48", "Cu -1.77 4.68 7.47", "Cu 1.20 4.69 7.47", "Cu -3.16 7.29 7.47", "Cu -4.58 9.85 7.44", "Cu 4.15 4.72 7.38", "Cu 7.17 4.70 7.38", "Cu -0.19 2.09 7.37", "Cu 4.27 9.84 7.28", "O -3.08 9.01 6.76", "O -0.28 3.83 6.74", "O 2.66 9.07 6.73", "O 5.65 3.84 6.69"]}, "notes_on_the_results": {"doubts": ["It has little or no gap in r²SCAN+rVV10, and the mesh was chosen for a slab with one.", "In r²SCAN+rVV10 the program warned of: unconfirmed state.", "In RPBE the program warned of: unconfirmed state.", "In rev-vdW-DF2 the program warned of: unconfirmed state."]}, "run_times": ["r²SCAN+rVV10 relaxation of the starting surface in our DFT code, with other functionals' single points (96 atoms): 4,288 s on 16 vCPUs (Intel Xeon).", "r²SCAN+rVV10 relaxations of a gas in our DFT code, with other functionals' single points, 5 runs (2 to 3 atoms): 93 to 800 s each on 8 vCPUs (AMD EPYC).", "relaxations with the treatment undone, on the learned potential PET-MAD-S (1.6): 110 s on 16 vCPUs (AMD EPYC).", "HSE06 single points in our DFT code, from r²SCAN+rVV10's states (96 atoms): 1,711 s on 32 vCPUs (AMD EPYC).", "basin hopping on the learned potentials PET-MAD-XS and PET-MAD-S (1.6), 2 runs (97 atoms): 1,054 to 1,366 s each on 16 vCPUs (AMD EPYC, Intel Xeon).", "r²SCAN+rVV10 relaxations of a coverage's candidates in our DFT code, with other functionals' single points, 2 runs (97 atoms): 9,235 to 15,932 s each on 16 vCPUs (AMD EPYC, Intel Xeon 6975P-C).", "relaxations with a learned potential, and not DFT (97 atoms): 2 s on one shared H100.", "r²SCAN+rVV10 relaxations of the surfaces that products leave behind, in our DFT code, with other functionals' single points (95 atoms): 12,796 s on 16 vCPUs (AMD EPYC).", "HSE06 single points in our DFT code, from r²SCAN+rVV10's states (95 atoms): 140 s on one H100."]}